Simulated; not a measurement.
{"formula": "CuAlGeS4", "space_group": "I-4", "property": "point defect", "of": {"defect": "N on S's site"}, "method": {"name": "DD-RSH-CAM supercell at one k-point, with the atoms held where r²SCAN left them after a search in PBEsol, and corrected for its size", "program": "VASP 6.6.1, with our DFT code for the band gap and the permittivities, and pydefect 0.10.1 for the correction", "known_error": "Four deep acceptors' levels were 0.4 to 1.2 eV deeper than measured."}, "notes": ["Charges from +1 to −1 were calculated, in a supercell of 56 atoms whose images lie 10.7 Å apart. There, at one mean-value k-point, away from Γ, VASP relaxed nine defect structures with PBEsol, and then, with r²SCAN, the best at each charge that the defect held. A relaxation stops, often at its first step in the second functional, once it is predicted to gain under 4 meV more in the first or 8 meV in the second, and that gain is counted. One that runs out of steps may have up to 50 meV left. The size correction (after Kumagai and Oba) uses a static permittivity of 7.8 to 9.2 by axis.", "Only the nearest neighbours are listed, so longer bonds may be left out.", "The remaining notes are on the crystal's structure and ground state.", "r²SCAN puts Cu's and Ag's filled d levels too high, so such a compound's gap is typically 0.6 to 1.1 eV too narrow, and can close."], "caution": "Some of these results are doubtful; see the notes after them.", "structure": {"cell": {"a": 5.338, "c": 10.031}, "sites": [["Cu", "2a", 0, 0, 0], ["Al", "2b", 0, 0, 0.5], ["Ge", "2c", 0, 0.5, 0.25], ["S", "8g", 0.2452, 0.2498, 0.3719]], "relaxed_in": "r²SCAN", "starting_structure": "a calculated one, made by putting other elements into a structure from the Materials Project or the Crystallography Open Database and relaxing it with the learned potential PET-OMat"}, "values": {"host_band_gap_eV": 3.67, "stable_charges": [0, -1], "transition_levels": [{"charges": "0/-1", "above_valence_band_eV": 2.25, "below_conduction_band_eV": 1.42}]}, "ground_state": {"method": "r²SCAN", "program": "our DFT code", "energy_above_hull_meV_per_atom": 0, "magnetic_order": "none"}, "notes_on_the_results": {"notes": ["VASP then ran DD-RSH-CAM on four of the defect's structures and on the perfect cell, with the atoms held. Those are the states that were stable in r²SCAN or might become so, and the hybrid hasn't tested any other charge. The valence-band top is the perfect cell's highest level, moved by r²SCAN's step from its k-point to the true top, and the gap of 3.7 eV is DD-RSH-CAM's by our DFT code. DD-RSH-CAM's share of exact exchange falls from 100% at short range to 16% at long range, which is the inverse of the crystal's electronic permittivity, and is half way between at 0.4 Å. In our tests DD-RSH-CAM gives Cu₂O its measured gap, but makes those of CuCl, CuBr and CuI 0.5 to 0.8 eV too wide.", "As the Fermi level rises through the gap, the defect's charge goes from 0 to −1. (0/−1) lies 2.25 eV above the valence-band top and 1.42 eV below the conduction-band bottom. No positive state was found to be stable in the gap.", "Counting from the valence-band top, the study from r²SCAN's energies, in HSE06's gap of 3.0 eV, has (0/−1) at 1.17 eV. That puts (0/−1) 1.80 eV below HSE06's conduction-band bottom.", "At a charge of −1, it has 1 Ge at 1.79 Å, 1 Al at 1.80 Å and 1 Cu at 1.98 Å, where S had 1 Ge at 2.23 Å, 1 Al at 2.27 Å and 1 Cu at 2.30 Å, and lies 0.4 Å off the site. At a charge of 0, with one unpaired electron and 89% of the atoms' spin on one Cu, it has 1 Ge at 1.84 Å, 1 Al at 1.85 Å and 1 Cu at 1.89 Å, where S had 1 Ge at 2.23 Å, 1 Al at 2.27 Å and 1 Cu at 2.30 Å, and lies 0.5 Å off the site.", "At a charge of −1, DD-RSH-CAM leaves a force of 1.1 eV/Å, net of any in the perfect cell, on an atom, so that state might gain up to some tenths of an eV by relaxing."]}, "run_times": {"this_property": ["Our DFT code, r²SCAN DFPT permittivity and Born charges with their ground state (7 atoms, 5×5×5 k-mesh, further k-points of its own for the field's response): 15 s on 16 vCPUs (AMD EPYC).", "Our DFT code, RPA@r²SCAN dielectric matrix at one q-point with its ground state (7 atoms, 4 k-points, 1,283 empty bands, 150 eV screening cutoff): 11 s on 16 vCPUs (AMD EPYC).", "Our DFT code, DD-RSH-CAM single point (7 atoms, 75 k-points): 20 s on 16 vCPUs (Intel Xeon).", "Our DFT code, DD-RSH-CAM's screened stand-in single point with band energies (7 atoms, 75 k-points, bands at 5 k-points): 95 s on 16 vCPUs (Intel Xeon).", "Our DFT code, r²SCAN single point (7 atoms, 75 k-points): 5 s on 4 vCPUs (AMD EPYC).", "Our DFT code, HSE06 single point with band energies (7 atoms, 75 k-points, bands at 5 k-points): 46 s on 16 vCPUs (AMD EPYC).", "Our DFT code, r²SCAN single point with band energies (7 atoms, 128 k-points, bands at 4 k-points): 8 s on 4 vCPUs (Intel Xeon).", "Our DFT code, r²SCAN DFPT Γ-point phonons, permittivity and Born charges with their ground state (7 atoms, 5×5×5 k-mesh, further k-points of its own for the field's response): 20 s on 16 vCPUs (AMD EPYC).", "pydefect, finite-size charge corrections, 16 runs: 1 to 3 s each on 4 vCPUs (AMD EPYC), summing to 37 s.", "Its runs, timed or not, include those on the perfect crystal, and the semilocal search for the defect's structures."]}}